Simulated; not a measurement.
{"formula": "Zr3FeCo8", "space_group": "R3m", "property": "Bader charges", "method": {"name": "r²SCAN, with Bader's analysis of the density", "program": "our DFT code", "known_error": "In our tests on over 100 crystals, our DFT code's and VASP's mean charges of an element differed by 0.01 e in the median, and by about 0.3 e at most, in perchlorates, where our DFT code's match a calculation with all the electrons."}, "notes": ["Sites are numbered by element in the order of the structure's list, and are given only where an element's atoms differ by 0.05 e or more.", "A Bader charge is not an oxidation state: in a salt it's usually smaller, and in an alloy it also counts how the atoms share the space.", "Our own script averages the atoms' charges, and gives any maximum of the density on a bond between two like atoms of a non-metal or metalloid to those atoms.", "Electrons between the atoms, as in an electride, count as an atom's unless the density has a maximum there.", "The remaining notes are on the crystal's structure and ground state.", "r²SCAN puts the magnetic metals Cr, Fe and Co too low in energy beside many of their compounds, so one that has been made can seem unstable, most of all where that element is among its competing phases.", "r²SCAN can give a metal moments that are too large, or that the real one lacks, and can choose the wrong order."], "structure": {"cell": {"a": 4.836, "c": 23.772}, "sites": [["Zr", "3a", 0, 0, 0], ["Zr", "3a", 0, 0, 0.1279], ["Zr", "3a", 0, 0, 0.5112], ["Fe", "3a", 0, 0, 0.6317], ["Co", "3a", 0, 0, 0.3164], ["Co", "3a", 0, 0, 0.8161], ["Co", "9b", 0.1674, 0.8326, 0.3989], ["Co", "9b", 0.1659, 0.8341, 0.9011]], "relaxed_in": "r²SCAN", "starting_structure": "a calculated one, made by putting other elements into a structure from the Materials Project or the Crystallography Open Database and relaxing it with the learned potential PET-OMat"}, "values": {"mean_charges_e": {"Zr": 1.46, "Fe": 0.14, "Co": -0.57}, "charges_of_unlike_sites_e": {"Zr1": 1.52, "Zr2": 1.42, "Zr3": 1.45, "Co1": -0.44, "Co2": -0.68, "Co3": -0.59, "Co4": -0.55}, "mean_basin_volumes_Å3": {"Zr": 13.4, "Fe": 13.5, "Co": 13.4}}, "ground_state": {"method": "r²SCAN", "program": "our DFT code", "energy_above_hull_meV_per_atom": 53, "magnetic_order": "ferromagnetic"}, "run_times": {"this_property": ["Our DFT code, r²SCAN single point with Bader charges (12 atoms, 784 k-points, spin-polarised): 81 s on 16 vCPUs (AMD EPYC)."]}}